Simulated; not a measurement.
{"formula": "Cu2Au4AlSn", "space_group": "R-3m", "property": "relaxed structure and formation energy", "method": {"name": "r²SCAN", "program": "dft", "known_error": "On alloys and other crystals with few anions or none in our tests, it missed measured formation enthalpies by 0.05 eV per atom and volumes by 1.5% on average. Its competing phases and elements may have used any of our builds. Put on one zero, their energies agreed within 0.13 meV per atom in nine of ten, but about one magnetic run in fifty ended in another state."}, "notes": ["A learned potential took the relaxation's first steps, and DFT finished it. No distortion of lower symmetry was looked for, except any that an order of spins or orbitals brings, so the crystal may be unstable against one.", "The values with spin–orbit coupling rest on a further run, with no atom moved. All the others leave it out.", "The hull is built from a list of measured and predicted phases of these elements, in the same method. Most of those were relaxed by a learned potential and then loosely by DFT, which in a few left the potential's cell as it was.", "In our tests the cohesive energies of 22 transition metals missed by 0.4 eV per atom on average, and a compound carries its elements' errors in proportion.", "The states at the Fermi level are averaged over about 0.1 eV.", "A label such as Au1 counts that element's sites, in the structure's order.", "The formation energy is relative to fcc Cu, fcc Au, fcc Al and grey Sn.", "Our list of phases has no other structure of this formula, so none was compared.", "r²SCAN puts grey tin, the reference for Sn, about 0.1 eV per atom too far below white tin, the metal (against the real difference in Mehl et al., arXiv:2010.07168). So a metal's formation energy can be about 0.1 eV too high for each Sn atom, as our fit to measured intermetallics also finds, with a wide scatter. That changes its energy above the hull only where elemental Sn is a competing phase."], "values": {"formation_energy_eV_per_atom": -0.106, "energy_above_hull_meV_per_atom": 71, "cohesive_energy_eV_per_atom": 3.65, "band_gap_eV": 0.0, "states_at_fermi_level_per_eV_per_atom": 0.25, "unenhanced_sommerfeld_coefficient_mJ_per_K2_per_mol_of_atoms": 0.59, "density_g_per_cm3": 13.39, "volume_Å3_per_atom": 16.44, "magnetic_order": "none", "formation_energy_with_spin_orbit_eV_per_atom": -0.113, "band_gap_with_spin_orbit_eV": 0.0, "states_at_fermi_level_with_spin_orbit_per_eV_per_atom": 0.26, "dimensions_of_bonding": 3, "is_polar": false, "nearest_neighbours_Å": {"Au–Al": 2.61, "Cu–Au": 2.67, "Au–Sn": 2.84}, "neighbours": {"Cu": "8 Au (7 at 2.67 to 2.79 and 1 at 3.13 Å), 3 Al at 3.18 Å and 3 Sn at 3.23 Å", "Au1": "1 Al at 2.61 Å, 4 Cu (3 at 2.68 and 1 at 3.13 Å), 3 Sn at 2.84 Å and 3 Au at 3.15 Å", "Au2": "4 Cu (1 at 2.67 and 3 at 2.79 Å), 3 Al at 2.70 Å, 1 Sn at 3.00 Å and 6 Au (3 at 3.04 and 3 at 3.15 Å)", "Al": "8 Au (2 at 2.61 and 6 at 2.70 Å) [cube]", "Sn": "8 Au (6 at 2.84 and 2 at 3.00 Å) and 6 Cu at 3.23 Å"}, "lowest_mixture_of_other_formulas": [{"formula": "Cu3Au4Al", "space_group": "I4/mmm", "share_of_atoms": 0.545, "formation_energy_eV_per_atom": -0.16, "structure_is_from": "Alexandria"}, {"formula": "AuSn", "space_group": "P6_3/mmc", "share_of_atoms": 0.25, "formation_energy_eV_per_atom": -0.13, "structure_is_from": "the Materials Project"}, {"formula": "CuAu4Al2", "space_group": "R-3m", "share_of_atoms": 0.159, "formation_energy_eV_per_atom": -0.293, "structure_is_from": "Alexandria"}, {"formula": "Cu2AuAl", "space_group": "Pmmn", "share_of_atoms": 0.045, "formation_energy_eV_per_atom": -0.245, "structure_is_by_analogy": true}], "energy_above_that_mixture_meV_per_atom": 71}, "structure": {"cell": {"a": 4.469, "c": 22.81}, "sites": [["Cu", "6c", 0, 0, 0.2515], ["Au", "6c", 0, 0, 0.1143], ["Au", "6c", 0, 0, 0.3687], ["Al", "3a", 0, 0, 0], ["Sn", "3b", 0, 0, 0.5]], "relaxed_in": "r²SCAN", "before_relaxation": {"source": "a calculated one from the Alexandria database", "space_group": "R-3m", "cell": {"a": 4.521, "c": 23.106}, "sites": [["Cu", "6c", 0, 0, 0.2506], ["Au", "6c", 0, 0, 0.1141], ["Au", "6c", 0, 0, 0.3682], ["Al", "3a", 0, 0, 0], ["Sn", "3b", 0, 0, 0.5]]}}, "notes_on_the_results": {"notes": ["No lower state came from starting with parallel spins."]}, "run_times": {"relaxation_and_ground_state": ["The learned potential PET-MAD, first guess at the structure, which DFT may not use (8 atoms): 9 s on 4 vCPUs (AMD EPYC).", "r²SCAN single point, 5 runs (8 atoms): from 6 s (75 k-points, spin-polarised) to 16 s (864 k-points) on 4 vCPUs (AMD EPYC), summing to 53 s.", "r²SCAN relaxation, 2 runs (8 atoms): 9 s (338 k-points, 7 steps) and 15 s (864 k-points, 6 steps) on 16 vCPUs (AMD EPYC).", "r²SCAN single point with band energies (8 atoms, 392 k-points, bands at 180 k-points): 12 s on 16 vCPUs (AMD EPYC).", "r²SCAN single point with density of states (8 atoms, 196 k-points, 1,568-point k-mesh for the density of states): 20 s on 4 vCPUs (AMD EPYC).", "r²SCAN+SOC single point with density of states (8 atoms, 196 k-points, 1,568-point k-mesh for the density of states): 29 s on 16 vCPUs (AMD EPYC).", "Together these used 23 vCPU-minutes."]}}